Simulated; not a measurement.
{"step": "MoO2Cl2* + H* → MoO2Cl* + HCl*", "covered_by": "H*, 9 in the cell, or 7.3 a nm²", "face": "tetragonal MoSi₂(112)", "about": "Part of a network of reactions for the thermal atomic layer deposition of MoSi2 on itself. The slab was cut from the crystal at rev-vdW-DF2's lattice (a = 3.215, c = 7.867 Å), and is 8.3 Å thick, with its lowest 57% of atoms held and Si outermost. In rev-vdW-DF2 it had the lowest surface energy of 19 endings of 9 low-index faces that aren't polar, each in its smallest cell, at chemical potentials midway between those of the film's equilibria with its two neighbouring solids. In rev-vdW-DF2's tests of this slab with Cl, CO and an adatom, a finer k-mesh than the energies' moved an energy of adsorption by up to 0.02 eV (1.8%), a wider cell (where the site was the same) by 0.03 eV (2.3%), and more held layers by 0.09 eV (7.4%), where the percentages are of those energies' mean size. Its outer atoms shift off their symmetric places, in patterns that lie within 0.02 eV a cell of one another. The film is taken to be this form of the crystal, though it may grow in another, or be amorphous.", "method": "Plane-wave PAW DFT in our DFT code. rev-vdW-DF2 made the structures and vibrations, from starts that learned potentials proposed, and r²SCAN+rVV10, optB88-vdW and RPBE are single points on those structures. optB88-vdW is close kin to rev-vdW-DF2, so their agreement shows little. RPBE has no dispersion, so it binds large fragments too weakly, to the slab and to each other. A star marks what is adsorbed. Energies are electronic, with no zero-point energy unless they say so. PET-MAD ran with D3 dispersion. The slab is Mo24Si60, with its lowest 48 atoms held, in a cell of 1.24 nm² by 25 Å, with a dipole correction. Its k-mesh is 2×2 shifted for structures and 3×3 for energies, which are extrapolated from a Gaussian smearing of 0.2 eV. Each energy had a search for lower electronic states. rev-vdW-DF2's also tested for a magnet, and the other methods have spin only where it found one. In a bond or a structure the slab's atoms are marked (s) and the layer's (l), and z is from the slab's highest atom under the layer alone. Atoms count as bonded within 1.22 times the sum of their covalent radii plus 0.1 Å, and hollows of different stacking aren't told apart. Wavenumbers are with the slab held still, so by the reduced mass the stretch of a bond to one of its atoms is too low, by up to about half where that atom is much the lighter. The layer is held still too, so the stretch of a heavy atom's bond to one of its light atoms can be several times too low. The layer's copies are spectators, and whatever the equation names is added to them. Every structure has that same count, which stay whole on the slab but are arranged anew, and its energy is taken against the layer alone, as its own search arranged it, which needn't be the lowest way. What is added can squeeze the spectators into the rest of a small cell, which can cost more than on a wide face at this coverage. Only a metal atom that is added, bare or in a complex, may bond to spectators, and not if one of its ligands is their like. Any other bond to one counts as another species, and so as another step. Whether such a layer would form, or last at a process's temperature, isn't tested here. Each reactant and product is at its lowest found, in a cell of its own with the whole layer. But MoO2Cl2* was sought by landing the free molecule, so a lower form may lie behind a barrier. A path may pass through such a form, and the values still count from the given one.", "the_layer_alone_in_rev-vdW-DF2": {"copies_by_their_bonds": {"H to 1 Si": 6, "H to 1 Mo and 1 Si": 3}}, "search": "The learned potential PET-MAD began 18 scans and 40 guesses with the bonds half made, tried tops in 64 further arrangements of the spectators, and refined the lowest. Another search began from a low pose of MoO2Cl2* that DFT had relaxed. DFT tried only the lowest few paths, and a lower one may exist. Moves between sites, of the spectators too, are taken to be faster than the step.", "known_errors": ["Against 15 barriers of small molecules on Ru, Rh, Ir and NiAl, derived from measurements (three are those of functionals that match molecular beams, one of them RPBE), the mean absolute error was 0.41 eV (46% of the mean size) in rev-vdW-DF2, 0.50 (55%) in r²SCAN+rVV10, 0.35 (39%) in optB88-vdW and 0.16 (18%) in RPBE. On average rev-vdW-DF2 put the 7 from the gas 0.56 eV (77%) too low, the 5 splittings on the surface 0.29 eV (31%) too low and the 3 recombinations 0.28 eV (22%) too high. In rev-vdW-DF2, 29 differences between them of over 0.2 eV (0.87 on average) were 58% off, and 86% had the right sign. So rev-vdW-DF2 missed our pass mark (0.2 eV and 25%, with differences under 50% off and 85% right in sign). RPBE met it. Trends between faces are barely tested. No measured case had a halogen, a precursor or a large ligand, or was on Mo or a silicide.", "In all 26 whole reactions that were checked against tabulated enthalpies (of metal halides, carbonyls and RuO₄), all four methods put the way from the gaseous precursor to the film too far uphill, by a mean 1.6 to 1.9 eV a molecule (47% to 57% of the mean size). Their spread doesn't show this error, and how it's shared among the steps is unknown.", "That check is of clean faces. Among spectators only two values were checked, water's binding among O on Ru and CO's barrier to burning among O on Rh (with 0.44 of a layer, against the measured 0.5), and the mean absolute error was 0.18 eV (20% of the mean size) in rev-vdW-DF2, 0.33 (37%) in r²SCAN+rVV10, 0.18 (21%) in optB88-vdW and 0.27 (30%) in RPBE. These are too few for a pass.", "A lower arrangement may exist. A fragment that is no step's reactant has seldom had such a start.", "Of 161 random states and tops on covered faces, a search twice as long from another seed found one lower by over 0.1 eV for 29 (18%), by 1.12 eV at most, and only a higher one for 25. It found one for 1 of the 2 that had none.", "In 14 random cases with no spin in the narrower cells, VASP's r²SCAN+rVV10 gave the saddles' heights over their two ends within 0.008 eV of this program's on average (1.0% of their mean size), and 0.04 eV at worst."], "outcome": "The top is a saddle that was converged on DFT's forces, with a negative curvature along its mode. DFT relaxations from its two sides gave the structures before and after it. Those could stop at 0.05 eV/Å, so either may be a shelf and no true minimum.", "top_above_the_reactants_eV": {"covered": {"rev-vdW-DF2": 2.91, "r²SCAN+rVV10": 3.19, "optB88-vdW": 2.88, "RPBE": 2.88, "range": "0.31 eV, 10% of their mean size (0.31 eV without RPBE)"}}, "rates": {"about": "By transition-state theory, at kT/h over the highest in free energy of the top and the two sides, with no tunnelling, diffusion or count of equivalent paths. Where two fragments meet, a constant is per site, and is to be multiplied by both coverages. The adsorbate's atoms vibrate harmonically on a rigid slab, with imaginary modes and those under 50 cm⁻¹ raised to that, which understates the entropy of what is loosely bound. They leave out the layer's own vibrations and the entropy of its arrangements. The products apart have no energy here, so no rise to them is counted.", "°C": [200, 300, 400], "forward": {"rev-vdW-DF2_zero_point_change_to_the_top_eV": -0.06, "rev-vdW-DF2_prefactor_over_the_top_at_300_°C_per_s": "3.8e+13", "log10_rate_constant_per_s": {"rev-vdW-DF2": [-16.8, -11.4, -7.7], "r²SCAN+rVV10": [-19.8, -13.9, -9.8], "optB88-vdW": [-16.5, -11.2, -7.4], "RPBE": [-16.5, -11.2, -7.4], "range": [3.3, 2.7, 2.4], "range_without_RPBE": [3.3, 2.7, 2.4]}}}, "in_rev-vdW-DF2": {"apart": {"MoO2Cl2*": "Mo to 2 Mo and 5 Si; Cl to 1 Si; O to 1 Mo and 1 Si; O to 2 Si", "H*": "H to 1 Si"}, "along_the_path": {"before": {"eV_against_the_top_on_the_structures_mesh": -1.19, "parting_Mo1–Cl2_Å": 2.37, "forming_Cl2–H6_Å": 2.79, "bonded": "Mo to 1 Mo and 4 Si; Cl to 1 Si; O to 1 Mo and 1 Si (×2); H to 1 Mo and 1 Si"}, "top": {"eV_against_the_top_on_the_structures_mesh": 0.0, "parting_Mo1–Cl2_Å": 3.19, "forming_Cl2–H6_Å": 1.34, "bonded": "Mo to 2 Mo and 4 Si; Cl to 1 Si; O to 1 Mo and 1 Si (×2)"}, "after": {"eV_against_the_top_on_the_structures_mesh": -0.16, "parting_Mo1–Cl2_Å": 4.08, "forming_Cl2–H6_Å": 1.31, "bonded": "Mo to 2 Mo and 4 Si; Cl to 1 Si; O to 1 Mo and 1 Si (×2)"}}, "at_the_top": {"bonds_to_the_slab_Å": {"Mo1–Si(s)": [2.51, 2.53, 2.56, 2.82], "Mo1–Mo(s)": [3.06, 3.44], "Cl3–Si(s)": [2.24], "O4–Si(s)": [1.69], "O4–Mo(s)": [2.33], "O5–Si(s)": [1.72], "O5–Mo(s)": [2.24]}, "own_bonds_Å": {"Mo1–Cl3": 2.56, "Mo1–O4": 2.09, "Mo1–O5": 2.03, "Cl2–H6": 1.34}, "bader_charge_e": -2.43, "bader_charges_e": {"Mo1": 0.97, "Cl2": -0.34, "Cl3": -0.63, "O4": -1.37, "O5": -1.34, "H6": 0.27}, "work_function_eV": {"the_layer_alone": 4.85, "with_it": 4.7}, "wavenumbers_cm-1": "84i 57 68 109 118 137 171 207 270 278 340 381 388 408 471 547 598 2180", "to_the_nearest_spectators_Å": ["H6–H(l) 2.77", "O4–H(l) 3.01", "Cl3–H(l) 3.27"], "structure_Å": "Mo1 0.00 0.00 0.62; Cl2 -0.81 -2.36 2.60; Cl3 -1.83 0.97 2.10; O4 0.49 2.02 0.42; O5 1.36 -1.50 0.51; H6 -1.03 -2.98 1.43; Si(s) -0.11 0.22 -1.90; Mo(s) 2.32 -0.59 -1.30; Mo(s) -0.95 2.71 -1.28; Si(s) -1.61 -1.50 -0.59; Si(s) 1.84 1.78 -0.57; Si(s) -2.28 0.94 -0.09; Si(s) 1.30 -2.96 -0.39; H(l) -2.70 -5.19 1.52; H(l) 0.12 4.83 1.44; H(l) -4.14 2.52 0.37"}}, "notes": ["The clean face's top is no saddle."], "doubts": ["Some of these results are doubtful; see the notes after them."], "notes_on_the_results": {"doubts": ["MoO2Cl2*, with the layer, moves an atom of the slab by about 1.29 Å, so it doesn't simply lie on the face as that was cut.", "In rev-vdW-DF2 1 of 7 starts of MoO2Cl2* didn't stay as they were. The lowest of those became MoO2Cl* + Cl*, 0.62 eV above the given state, which may be short-lived.", "On PET-MAD 10 of 56 starts of MoO2Cl2* broke up, so it may split where it reaches the slab, as most of those starts put it in a ready hole in the layer. Its state is only the lowest that stayed whole.", "In rev-vdW-DF2 1 of 5 starts of MoO2Cl2* on the clean face didn't stay as they were. The lowest of those became MoOCl2* + O*, 0.07 eV below the given state, which may be short-lived.", "The top, with the layer, moves an atom of the slab by about 1.27 Å, so it doesn't simply lie on the face as that was cut."]}, "run_times": ["a search for a fragment's layers with the learned potential PET-MAD (113 atoms): 2,880 s on 16 vCPUs (AMD EPYC).", "anneals by molecular dynamics, and relaxations with a learned potential, and not DFT (93 atoms): 134 s on one shared H100.", "relaxations with a learned potential, and not DFT (93 atoms): 2 s on one shared H100.", "rev-vdW-DF2 relaxation of a slab in our DFT code, 5 runs (93 atoms): 46 to 152 s each on 16 vCPUs (AMD EPYC, Intel Xeon).", "rev-vdW-DF2 single point on a slab in our DFT code, with a search for lower electronic states, 4 runs (93 to 99 atoms): 22 to 482 s each on 16 vCPUs (AMD EPYC, Intel Xeon).", "a search for a fragment's poses with the learned potential PET-MAD (89 atoms): 1,492 s on 16 vCPUs (AMD EPYC).", "a search for a step's saddles with the learned potential PET-MAD, 3 runs (90 to 99 atoms): 1,967 to 2,571 s each on 16 vCPUs (AMD EPYC, Intel Xeon).", "a search for a fragment's poses among spectators with the learned potential PET-MAD (98 atoms): 981 s on 16 vCPUs (Intel Xeon).", "rev-vdW-DF2 search for a saddle and its ends in our DFT code, with the learned potential PET-MAD choosing the steps, 2 runs (99 atoms): 1,502 to 2,041 s each on 16 vCPUs (Intel Xeon).", "r²SCAN+rVV10 single point on a slab in our DFT code, with a search for lower electronic states, 2 runs (93 to 99 atoms): 157 to 238 s each on 16 vCPUs (AMD EPYC, Intel Xeon).", "optB88-vdW single point on a slab in our DFT code, with a search for lower electronic states, 2 runs (93 to 99 atoms): 41 to 42 s each on 16 vCPUs (AMD EPYC).", "RPBE single point on a slab in our DFT code, with a search for lower electronic states, 2 runs (93 to 99 atoms): 32 to 49 s each on 16 vCPUs (AMD EPYC, Intel Xeon).", "rev-vdW-DF2 force constants of an adsorbate by finite differences in our DFT code (99 atoms): 438 s on 16 vCPUs (AMD EPYC)."]}